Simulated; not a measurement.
{"formula": "Li2Se2O7", "space_group": "Pnma", "property": "effective masses", "method": {"name": "r²SCAN without spin–orbit coupling or phonons, as the bare bands' conductivity masses, averaged over each edge's carriers at 300 K", "program": "The DFT code and BoltzTraP2 26.3.1", "known_error": "We have no test on bands as narrow as its holes', whose masses depend strongly on the functional, and whose real carriers often hop as small polarons, while in our tests the electrons' masses of 12 semiconductors were 8% off HSE06's."}, "notes": ["A carrier's mass is the harmonic mean over directions.", "The distance to the next band is the least at one k-point, among the states within 0.1 eV of the edge.", "Coordinates of k are in the reciprocal axes of the conventional cell.", "The remaining notes are on the crystal's structure and ground state.", "The gap in r²SCAN is typically 20 to 30% too narrow, by our tests."], "caution": "The crystal's structure or ground state is in some doubt; see the notes after the results.", "values": {"electron_mass_mₑ": 0.81, "electron_masses_by_direction_mₑ": {"along a": 0.68, "along c": 0.81, "along b": 1.0}, "electron_density_of_states_mass_mₑ": 0.8, "effective_density_of_conduction_states_at_300_K_per_cm3": 1.8e+19, "conduction_bottom_at": "Γ", "distance_to_the_next_conduction_band_eV": 0.4, "hole_mass_mₑ": 7.9, "hole_masses_by_direction_mₑ": {"along b": 3.6, "along c": 17, "along a": 21}, "hole_density_of_states_mass_mₑ": 11, "effective_density_of_valence_states_at_300_K_per_cm3": 9.4e+20, "valence_top_at": "near k = (0, 0, 0.18)", "distance_to_the_next_valence_band_eV": 0.0}, "structure": {"cell": {"a": 13.834, "b": 8.413, "c": 5.071}, "sites": [["Li", "8d", 0.1006, 0.0679, 0.0893], ["Se", "4c", 0.2801, 0.25, 0.7596], ["Se", "4c", 0.4965, 0.25, 0.8934], ["O", "4c", 0.0605, 0.25, 0.3393], ["O", "4c", 0.1852, 0.25, 0.9462], ["O", "4c", 0.3761, 0.25, 0.0108], ["O", "8d", 0.0076, 0.0882, 0.7788], ["O", "8d", 0.2054, 0.588, 0.0955]], "relaxed_in": "r²SCAN", "starting_structure": "a calculated one from the Materials Project"}, "ground_state": {"method": "r²SCAN", "program": "dft", "energy_above_hull_meV_per_atom": 17, "magnetic_order": "none"}, "notes_on_the_results": {"notes": ["The valence band comes within 0.02 eV of its top at Γ too.", "The remaining notes are on the crystal's structure and ground state.", "Learned potentials relaxed some other structures of this formula and put them higher, and DFT didn't calculate them, so one may still be lower."]}, "run_times": {"this_property": ["r²SCAN single point with band energies, 6 runs (44 atoms, 24 k-points): from 25 s (bands at 30 k-points) to 78 s (bands at 320 k-points) on 16 vCPUs (AMD EPYC), summing to 4.9 min.", "r²SCAN single point with band energies (44 atoms, 24 k-points, bands at 1 k-point): 24 s on 4 vCPUs (AMD EPYC).", "BoltzTraP2, band interpolation and Boltzmann transport (44 atoms, 10 bands, 544 irreducible k-points): 13 s on 4 vCPUs (AMD EPYC).", "Together these used 81 vCPU-minutes."]}}